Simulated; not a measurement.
{"material": "amorphous SiO₂/largely crystalline HfO₂ with an oxide layer of 50% Ac and 50% Ge", "family": "dipole layers between amorphous silica and largely crystalline hafnia", "design": {"dopant": "Ge", "codopant": "Ac", "share": 50}, "added_cations_1e14_per_cm2": {"Ac": 3.63, "Ge": 3.63}, "method": "Learned potentials made this structure. NEP89 quenched the two films, and PET-MAD relaxed them, and then, with every mass set to 25 u, melted the middle of the stack at 5000 K, held it at 3200 K for 4.5 ps, cooled it to 1400 K in 9 ps and then to 100 K, and relaxed it. r²SCAN at 500 eV (PAW, Γ point, dipole correction) then relaxed it for up to 12 steps, towards 0.12 eV/Å. Atoms tagged 0 stayed where the potentials put them, and those tagged 2 moved as one body. The undoped stacks' and crystalline oxides' values were calculated beforehand in the DFT code, with the same PAW files. A threshold shift is the vacuum step of a blank, which is the same stack with a layer of HfO₂, less this stack's.", "check_against_measurements": "This method missed its check: for six elements, differences between mean shifts were 0.32 V off, where 0.25 was allowed and predicting no change gives 0.44. That supports a large change's direction, and not its size. The other quantities are unchecked. No measured shift was compared for Ac. No measured shift was compared for Ge.", "limits": "There is no silicon channel, gate metal or fixed charge, and the layer was put at the interface by hand. The potentials have no explicit long-range electrostatics. PET-MAD's energies favour large dipoles more than r²SCAN's do, so it probably exaggerates differences between layers. The slab's free faces can set its gap. The melt's height is fixed by an assumed volume for each oxide, which the added thickness mostly repeats.", "note": "This is one small glass. Its step scatters from glass to glass by 0.6 to 1.2 V, depending on the layer, so only the mean of many is a prediction. A state's shares are as the DFT code divides it among the atoms, and another division would give other shares.", "zero_of_the_shifts": "The blank only adds HfO₂ to HfO₂, which should shift nothing, yet its vacuum step lies 0.26 ± 0.05 V from that of the stack with no layer, for an unknown cause. So the zero of these shifts is unsure by about that much, and those from the blank were mostly more negative than the measured ones.", "threshold_shift_of_all_cells_V": {"mean": -0.442, "standard_error": 0.082, "cells": 124, "mean_from_the_stack_with_no_layer": -0.177}, "r2SCAN": {"vacuum_step_hafnia_less_silica_eV": -0.641, "slab_gap_eV": 3.821, "highest_filled_state_shares": {"O": 0.94, "Si": 0.0, "Hf": 0.06, "Ac": 0.0, "Ge": 0.0}, "lowest_empty_state_shares": {"O": 0.63, "Si": 0.04, "Hf": 0.08, "Ac": 0.11, "Ge": 0.13}, "threshold_shift_V": -1.054, "largest_force_left_eV_per_angstrom": 0.067, "dopants": {"Ac": {"effective_coordination_number": 5.0, "oxygen_bond_angstrom": 2.485, "share_of_its_oxygens_on_Si": 0.19, "share_of_its_oxygens_on_Hf": 0.38}, "Ge": {"effective_coordination_number": 3.91, "oxygen_bond_angstrom": 1.752, "share_of_its_oxygens_on_Si": 0.0, "share_of_its_oxygens_on_Hf": 0.5}}, "Si_O_Si_bridges": 48, "oxygens_on_one_Si": 1, "O_O_bonds": 0}, "structure_from_the_learned_potentials": {"cell_angstrom": [10.5, 10.5, 30.0], "elements": "O O O O O Si Si O O O O O O O Si O O Si O O O Si Si Si Si O O Si O O O Si O Si O O O O O O O Si O O O Si O Si O O Si Si O O Si O Si O O Si Si O O O Si O Si O O Si O Si O O O O Hf Hf O Hf Hf O O O O O O O O Hf O O Hf Hf O Hf O Hf Hf O O O Hf O Hf Hf O Hf O Hf O O O O Hf O Hf Hf O Hf O Hf O Hf O O O O O O O O O O O O O O O Hf Hf Hf O O O Ac O O O O O Ac O O O Ac O O O Ge Ge Ac O O Ge Ge", "tags": "0001000011000001111000010111010011111001001001101011111011010011100111102112122122111112222121222111112112221121221212221112111222121122212121121111111111111111111111", "positions_angstrom": [[8.595, 2.858, 5.474], [7.49, 2.323, 7.784], [4.572, 2.184, 8.068], [8.099, 4.546, 13.127], [8.938, 7.068, 8.725], [7.246, 3.088, 6.375], [4.482, 1.883, 6.479], [7.182, 4.684, 6.657], [4.068, 2.5, 15.838], [4.916, 0.013, 9.592], [0.291, 10.341, 8.138], [3.583, 8.041, 6.022], [9.866, 8.601, 6.432], [5.073, 6.066, 6.586], [10.054, 2.414, 6.076], [2.014, 7.788, 15.563], [1.897, 5.539, 12.291], [4.895, 1.63, 9.528], [3.773, 2.116, 10.611], [5.875, 2.416, 5.795], [7.478, 7.368, 6.624], [3.532, 6.531, 6.626], [8.811, 2.454, 8.706], [4.538, 7.882, 12.074], [6.568, 6.095, 7.16], [8.688, 3.672, 9.766], [2.521, 9.972, 10.671], [3.959, 2.139, 12.222], [2.935, 6.519, 8.146], [3.4, 4.91, 10.248], [10.207, 0.818, 5.738], [3.209, 9.513, 6.609], [3.65, 3.688, 12.687], [10.167, 8.783, 11.927], [0.865, 9.642, 12.674], [2.91, 0.997, 12.809], [9.012, 1.132, 9.623], [2.65, 5.409, 5.812], [6.499, 6.269, 8.781], [6.304, 2.095, 10.161], [4.184, 0.282, 6.234], [2.167, 3.931, 6.353], [0.99, 5.783, 9.819], [8.343, 9.506, 8.251], [10.048, 2.59, 7.686], [7.7, 6.744, 9.76], [5.526, 1.893, 12.63], [9.527, 10.202, 9.148], [7.895, 5.676, 10.937], [0.786, 3.398, 5.65], [3.376, 5.085, 11.864], [2.414, 10.0, 12.29], [9.993, 9.372, 10.444], [4.325, 8.14, 10.476], [0.576, 5.776, 11.384], [2.064, 4.099, 7.988], [3.713, 9.445, 9.695], [3.427, 8.82, 12.852], [1.741, 9.798, 6.014], [8.491, 4.19, 11.387], [8.673, 8.107, 7.456], [3.147, 9.31, 8.212], [0.012, 7.206, 11.845], [7.339, 8.148, 10.51], [7.293, 8.959, 11.9], [3.262, 2.797, 5.948], [2.335, 5.307, 9.058], [5.99, 8.324, 12.684], [8.129, 2.531, 11.929], [6.828, 1.625, 11.626], [4.4, 6.27, 12.353], [0.245, 10.005, 6.548], [3.962, 2.789, 24.46], [5.046, 2.795, 20.808], [4.859, 4.594, 18.752], [1.52, 2.788, 24.52], [8.75, 0.919, 20.432], [2.67, 4.538, 24.094], [9.17, 8.037, 22.506], [1.063, 9.782, 19.273], [0.081, 6.287, 22.996], [9.21, 9.792, 24.456], [5.091, 6.276, 20.84], [2.108, 4.56, 18.925], [7.903, 7.36, 18.385], [4.679, 1.58, 18.541], [9.973, 0.944, 18.642], [9.21, 2.792, 24.458], [6.768, 2.79, 24.513], [2.669, 1.037, 24.094], [6.45, 1.04, 22.695], [10.304, 6.243, 20.824], [7.916, 4.539, 24.087], [3.613, 4.541, 20.411], [1.52, 9.786, 24.519], [0.083, 2.789, 22.99], [9.172, 1.046, 22.502], [1.024, 2.706, 19.207], [3.7, 0.991, 20.347], [7.72, 2.797, 20.726], [2.09, 1.004, 18.822], [0.806, 5.193, 14.917], [2.669, 8.036, 24.096], [7.423, 1.182, 18.895], [1.113, 6.475, 19.305], [5.331, 6.29, 22.986], [6.445, 4.54, 22.696], [7.916, 8.039, 24.088], [7.828, 9.655, 20.499], [6.301, 2.826, 19.178], [3.922, 1.04, 22.508], [5.018, 10.29, 16.27], [6.769, 6.29, 24.511], [3.962, 9.792, 24.465], [8.847, 8.031, 20.368], [3.921, 8.044, 22.509], [3.84, 8.142, 20.332], [7.919, 1.04, 24.085], [1.198, 1.038, 22.704], [0.085, 9.787, 22.989], [4.966, 7.664, 18.624], [8.76, 4.511, 20.478], [2.537, 2.756, 20.594], [5.332, 2.789, 22.987], [7.715, 6.305, 20.66], [9.509, 7.468, 15.631], [10.285, 2.725, 20.794], [1.196, 4.54, 22.708], [1.522, 6.287, 24.526], [3.965, 6.29, 24.462], [10.335, 9.9, 20.852], [6.77, 9.79, 24.514], [4.958, 9.843, 20.784], [2.502, 9.785, 20.649], [9.167, 4.545, 22.503], [3.918, 4.543, 22.506], [9.21, 6.289, 24.467], [6.635, 2.26, 16.818], [1.198, 8.034, 22.707], [8.422, 0.993, 17.1], [5.331, 9.79, 22.99], [6.272, 6.201, 19.184], [10.025, 4.425, 18.895], [6.447, 8.04, 22.697], [8.165, 9.634, 16.73], [2.975, 4.368, 16.515], [10.328, 8.132, 18.961], [2.324, 8.138, 18.753], [10.141, 4.482, 11.708], [2.614, 6.379, 20.622], [9.135, 1.707, 15.452], [4.312, 8.098, 16.298], [8.792, 4.527, 16.08], [7.399, 4.502, 18.823], [6.773, 7.201, 15.901], [6.64, 4.958, 14.956], [7.093, 0.043, 11.699], [8.722, 8.842, 12.685], [4.523, 5.762, 15.564], [0.63, 6.813, 15.613], [5.044, 1.415, 16.765], [9.98, 3.282, 14.08], [0.73, 3.151, 17.021], [0.634, 6.025, 17.275], [10.126, 4.516, 17.141], [8.152, 7.906, 16.709]]}, "structure_after_r2SCAN": {"cell_angstrom": [10.5, 10.5, 30.0], "elements": "O O O O O Si Si O O O O O O O Si O O Si O O O Si Si Si Si O O Si O O O Si O Si O O O O O O O Si O O O Si O Si O O Si Si O O Si O Si O O Si Si O O O Si O Si O O Si O Si O O O O Hf Hf O Hf Hf O O O O O O O O Hf O O Hf Hf O Hf O Hf Hf O O O Hf O Hf Hf O Hf O Hf O O O O Hf O Hf Hf O Hf O Hf O Hf O O O O O O O O O O O O O O O Hf Hf Hf O O O Ac O O O O O Ac O O O Ac O O O Ge Ge Ac O O Ge Ge", "tags": "0001000011000001111000010111010011111001001001101011111011010011100111102112122122111112222121222111112112221121221212221112111222121122212121121111111111111111111111", "positions_angstrom": [[8.595, 2.858, 5.474], [7.49, 2.323, 7.784], [4.572, 2.184, 8.068], [7.71, 4.39, 12.904], [8.938, 7.068, 8.725], [7.246, 3.088, 6.375], [4.482, 1.883, 6.479], [7.182, 4.684, 6.657], [3.786, 2.651, 15.455], [4.958, -0.001, 9.55], [0.291, 10.341, 8.138], [3.583, 8.041, 6.022], [9.866, 8.601, 6.432], [5.073, 6.066, 6.586], [10.054, 2.414, 6.076], [1.556, 7.652, 15.426], [1.905, 5.443, 12.28], [4.924, 1.618, 9.524], [3.8, 2.07, 10.61], [5.875, 2.416, 5.795], [7.478, 7.368, 6.624], [3.532, 6.531, 6.626], [8.811, 2.454, 8.706], [4.559, 7.851, 12.029], [6.568, 6.095, 7.16], [8.635, 3.675, 9.751], [2.562, 9.966, 10.664], [4.015, 2.1, 12.22], [2.935, 6.519, 8.146], [3.42, 4.892, 10.213], [10.207, 0.818, 5.738], [3.209, 9.513, 6.609], [3.759, 3.674, 12.628], [10.194, 8.762, 11.909], [0.889, 9.64, 12.644], [2.976, 0.95, 12.804], [9.02, 1.132, 9.607], [2.65, 5.409, 5.812], [6.499, 6.269, 8.781], [6.327, 2.09, 10.164], [4.184, 0.282, 6.234], [2.167, 3.931, 6.353], [0.986, 5.726, 9.846], [8.343, 9.506, 8.251], [10.048, 2.59, 7.686], [7.699, 6.771, 9.748], [5.583, 1.862, 12.63], [9.527, 10.202, 9.148], [7.969, 5.734, 10.899], [0.786, 3.398, 5.65], [3.392, 5.056, 11.829], [2.447, 9.974, 12.279], [10.01, 9.364, 10.428], [4.34, 8.126, 10.439], [0.559, 5.719, 11.421], [2.064, 4.099, 7.988], [3.745, 9.445, 9.682], [3.427, 8.756, 12.832], [1.741, 9.798, 6.014], [8.416, 4.199, 11.364], [8.673, 8.107, 7.456], [3.147, 9.31, 8.212], [0.081, 7.198, 11.842], [7.328, 8.176, 10.465], [7.309, 8.935, 11.882], [3.262, 2.797, 5.948], [2.335, 5.307, 9.058], [5.995, 8.31, 12.64], [8.257, 2.382, 11.863], [6.884, 1.588, 11.613], [4.415, 6.247, 12.292], [0.245, 10.005, 6.548], [3.434, 2.671, 24.166], [4.526, 2.67, 20.513], [4.324, 4.502, 18.469], [0.992, 2.671, 24.227], [8.219, 0.797, 20.147], [2.142, 4.42, 23.801], [8.642, 7.92, 22.213], [0.543, 9.676, 18.995], [-0.447, 6.169, 22.703], [8.682, 9.675, 24.163], [4.568, 6.162, 20.55], [1.55, 4.466, 18.681], [7.427, 7.224, 18.152], [4.128, 1.536, 18.192], [9.423, 0.779, 18.345], [8.682, 2.674, 24.165], [6.24, 2.672, 24.22], [2.141, 0.92, 23.8], [5.922, 0.922, 22.402], [9.768, 6.109, 20.521], [7.388, 4.422, 23.794], [3.09, 4.436, 20.121], [0.992, 9.668, 24.226], [-0.445, 2.672, 22.697], [8.644, 0.928, 22.209], [0.506, 2.592, 18.933], [3.18, 0.886, 20.037], [7.198, 2.686, 20.44], [1.566, 0.889, 18.529], [0.34, 5.143, 14.67], [2.141, 7.919, 23.803], [6.853, 1.03, 18.648], [0.611, 6.396, 19.045], [4.803, 6.172, 22.693], [5.917, 4.422, 22.403], [7.388, 7.921, 23.795], [7.313, 9.528, 20.243], [5.788, 2.713, 18.885], [3.394, 0.922, 22.215], [4.427, 10.333, 15.844], [6.241, 6.173, 24.218], [3.434, 9.674, 24.172], [8.318, 7.902, 20.079], [3.393, 7.926, 22.216], [3.325, 8.036, 20.035], [7.391, 0.922, 23.792], [0.67, 0.921, 22.411], [-0.443, 9.67, 22.696], [4.463, 7.582, 18.346], [8.212, 4.406, 20.191], [2.02, 2.641, 20.306], [4.804, 2.672, 22.694], [7.168, 6.188, 20.397], [9.067, 7.491, 15.422], [9.777, 2.575, 20.523], [0.668, 4.423, 22.415], [0.994, 6.17, 24.233], [3.437, 6.172, 24.169], [9.822, 9.798, 20.574], [6.242, 9.673, 24.221], [4.436, 9.743, 20.488], [1.985, 9.69, 20.367], [8.639, 4.428, 22.21], [3.39, 4.426, 22.213], [8.682, 6.171, 24.174], [6.176, 2.186, 16.567], [0.67, 7.916, 22.414], [7.862, 0.783, 16.852], [4.803, 9.673, 22.697], [5.739, 6.104, 18.886], [9.457, 4.169, 18.613], [5.919, 7.923, 22.404], [7.452, 9.448, 16.462], [2.453, 4.386, 16.253], [9.814, 8.033, 18.691], [1.807, 8.026, 18.512], [10.056, 4.487, 11.752], [2.098, 6.271, 20.369], [8.612, 1.421, 15.209], [3.944, 8.032, 15.923], [8.309, 4.345, 15.798], [6.864, 4.398, 18.546], [6.306, 6.873, 15.737], [6.058, 4.547, 14.755], [7.084, 0.002, 11.656], [8.744, 8.816, 12.65], [4.029, 5.678, 15.273], [0.135, 6.73, 15.396], [4.542, 1.417, 16.42], [9.632, 3.039, 13.999], [0.241, 3.029, 16.703], [0.044, 5.909, 17.056], [9.607, 4.374, 16.887], [7.639, 7.72, 16.453]]}, "run_times": ["melt and quench of 2 cells with the learned potential PET-MAD, 64 runs (166 atoms): 2,563 to 6,130 s each on 4 vCPUs (AMD EPYC, Intel Xeon).", "r²SCAN relaxation, 128 runs (166 atoms): 280 to 3,673 s each on 16 vCPUs (AMD EPYC, Intel Xeon).", "HSE06 single point, 4 runs (166 atoms): 729 to 1,142 s each on 16 vCPUs (AMD EPYC)."]}